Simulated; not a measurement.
{"formula": "Ag2Te2O7", "space_group": "Imma", "property": "dielectric response", "method": {"name": "r²SCAN perturbation theory, at 0 K", "program": "dft", "known_error": "In our tests against measurements, in r²SCAN, electronic permittivities were typically 5% off (81 crystals)."}, "notes": ["HSE06, or a U, can also open a gap in a crystal that is really a metal, and an insulator's response then doesn't apply to it.", "The remaining notes are on the crystal's structure and ground state.", "The ground state's two gaps alone don't show whether spin–orbit coupling has inverted the bands.", "r²SCAN puts Cu's and Ag's filled d levels too high, so such a compound's gap is typically 0.8 to 1.5 eV too narrow, and can close."], "values": {"static_permittivity": null, "electronic_permittivity": null, "ionic_permittivity": null, "refractive_index": null, "principal_refractive_indices": null, "birefringence": null, "reflectance_below_the_gap": null, "electronic_polarisability_Å3_per_formula_unit": null, "static_permittivity_tensor": null, "electronic_permittivity_tensor": null, "born_charges_e": null, "infrared_active_frequencies_cm-1": null, "permittivity_that_each_adds": null, "other_optical_frequencies_cm-1": null, "highest_polar_longitudinal_frequency_cm-1": null}, "structure": {"cell": {"a": 7.299, "b": 10.229, "c": 7.578}, "sites": [["Ag", "4a", 0, 0, 0], ["Ag", "4c", 0.25, 0.25, 0.25], ["Te", "4b", 0, 0, 0.5], ["Te", "4d", 0.25, 0.25, 0.75], ["O", "4e", 0, 0.25, 0.8394], ["O", "8h", 0, 0.0837, 0.2826], ["O", "16j", 0.2023, 0.1205, 0.5731]], "relaxed_in": "r²SCAN", "starting_structure": "a calculated one from the Materials Project"}, "ground_state": {"method": "r²SCAN", "program": "dft", "energy_above_hull_meV_per_atom": 0, "magnetic_order": "none"}, "notes_on_the_results": {"notes": ["No permittivity is given. In r²SCAN the crystal has no gap, so it screens a steady field completely.", "The crystal has no gap in r²SCAN, and a separate run found one of 0.67 eV in HSE06. Band gap in HSE06, with spin–orbit coupling: 0.65 eV, against 0.67 eV without it."]}}